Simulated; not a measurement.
{"formula": "La2CoIr3P4", "space_group": "P-4m2", "property": "orbital make-up of the electronic states", "method": {"name": "r²SCAN, with Löwdin's projections of the states", "program": "our DFT code", "known_error": "In our tests on 61 crystals, our DFT code and VASP agreed within 0.05 eV on a centre and 1 point on a share nine times in ten, but another choice of orbitals often changes a share by 10 to 60% of itself, and typically moves a centre by 0.1 eV, or by 0.3 for an early metal's d and 0.7 for a metal's p."}, "notes": ["Our DFT code projects the states on free atoms' orbitals, made orthogonal by Löwdin's method, and our own script averages over energy, so counts and shares are approximate.", "A shell's centre is the mean energy of the middle 80% of its filled states, over all its element's atoms, and its marks are the means around their 10% and 90% points. Its count includes its share of the bonds, so a formally empty shell has one too.", "Energies are from the Fermi level, and states are counted down to −12 eV, or −17 for La 5d and P 3p. A shell may have gaps between its marks, so its centre is a mean and needn't be a level. Weight in a distant band can pull a mark far out, and the centre too.", "Densities of states are of both spins, and are converged to about 5%, except beside narrow peaks and in dips. Those at the Fermi level are averaged over about 0.1 eV, so beside a steep edge they take in its tail.", "The rest of the states lies in shells that aren't named, such as most elements' outer s, or in no orbital, as between the atoms. Most metals' empty p shells aren't projected on, so their neighbours' counts and shares take in part of that weight.", "The d shell of La is wide enough to take in part of the neighbours' states, so its weight in the filled states and at the Fermi level can be too high.", "The f shell of La is empty in the free atom, so its count is mixed in from other states, and its weight in the filled states and at the Fermi level depends much on the projection.", "These states are calculated without spin–orbit coupling, which would split Ir 5d.", "The remaining notes are on the crystal's structure and ground state.", "r²SCAN puts the magnetic metals Cr, Fe and Co too low in energy beside many of their compounds, so one that has been made can seem unstable, most of all where that element is among its competing phases.", "r²SCAN can give a metal moments that are too large, or that the real one lacks, and can choose the wrong order."], "values": {"filled_shells": {"La 5d": {"electrons_per_atom": 2.3, "centre_eV": -3.21, "lower_mark_eV": null, "upper_mark_eV": -0.5}, "La 4f": {"electrons_per_atom": 0.2, "centre_eV": -2.09, "lower_mark_eV": -6.0, "upper_mark_eV": -0.3}, "Co 3d": {"electrons_per_atom": 7.9, "centre_eV": -2.06, "lower_mark_eV": -4.1, "upper_mark_eV": -0.7}, "Ir 5d": {"electrons_per_atom": 7.9, "centre_eV": -3.51, "lower_mark_eV": -6.3, "upper_mark_eV": -1.2}, "P 3p": {"electrons_per_atom": 3.5, "centre_eV": -4.8, "lower_mark_eV": -7.4, "upper_mark_eV": -1.2}}, "states_at_the_fermi_level_per_eV_per_atom": 0.43, "mean_states_per_eV_per_atom_in_ranges_from_the_fermi_level": {"−1.5 to 0 eV": 0.68, "−0.3 to 0 eV": 0.47, "0 to 0.3 eV": 0.38, "0 to 1.5 eV": 0.34}, "shares_at_the_fermi_level_percent": {"La 5d": 24, "Ir 5d": 24, "P 3p": 22, "Co 3d": 15, "La 4f": 4, "the rest": 12}, "states_at_the_fermi_level_per_eV_per_atom_of_its_element": {"La 5d": 0.51, "La 4f": 0.091, "Co 3d": 0.64, "Ir 5d": 0.34, "P 3p": 0.23}}, "structure": {"cell": {"a": 4.217, "c": 9.464}, "sites": [["La", "2g", 0, 0.5, 0.2545], ["Co", "1a", 0, 0, 0], ["Ir", "1b", 0.5, 0.5, 0], ["Ir", "2g", 0, 0.5, 0.6116], ["P", "1c", 0.5, 0.5, 0.5], ["P", "1d", 0, 0, 0.5], ["P", "2g", 0, 0.5, 0.8728]], "relaxed_in": "r²SCAN", "starting_structure": "a calculated one from the Alexandria database"}, "ground_state": {"method": "r²SCAN", "program": "our DFT code", "energy_above_hull_meV_per_atom": 29, "magnetic_order": "antiferromagnetic"}, "notes_on_the_results": {"notes": ["Part of La 5d lies far down, among the s bands, which pull its lower mark down to −9.8 eV, so that isn't given as a value.", "Within 1.5 eV of the Fermi level the density of states, per eV and atom and averaged over about 0.1 eV, is highest (0.95) at −0.90 eV. Within 1.5 eV of the Fermi level it is lowest (0.22) at +1.05 eV."]}, "run_times": {"this_property": ["Our DFT code, r²SCAN single point with density of states (20 atoms, 6×6×6 k-mesh, 12×12×12 k-mesh for the density of states, spin-polarised): 3.7 min on 16 vCPUs (AMD EPYC)."]}}